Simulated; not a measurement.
{"formula": "Sr2ZnCoO2Se2", "space_group": "P3m1", "property": "refractive index and optical absorption", "method": {"name": "r²SCAN by independent particles, moved to HSE06's gap, without excitons, local fields, phonons or spin–orbit coupling", "program": "dft", "known_error": "We have no test on magnets, and in our tests on 54 other crystals with direct gaps over 1.2 eV, it missed the refractive index measured below the gap by 3% on average."}, "notes": ["The onsets share the error of HSE06's gap. In our tests on 44 magnetic insulators of 3d metals, HSE06 missed the measured gap, mostly an edge of absorption, by 0.7 eV on average, and was usually too wide.", "The remaining notes are on the crystal's structure and ground state.", "r²SCAN can choose the wrong magnetic order, or give one to a crystal that really has none.", "r²SCAN puts the magnetic metals Cr, Fe and Co too low in energy beside many of their compounds, so this crystal's energy above the hull may be too high."], "caution": "Some of these results are doubtful; see the notes after them.", "values": {"refractive_index_at_long_wavelengths": 2.09, "electronic_permittivity": 4.39, "refractive_index_at_589_nm": 2.17, "refractive_index_at_589_nm_by_polarisation": {"across c": 2.23, "along c": 2.04}, "birefringence_at_long_wavelengths": 0.154, "birefringence_at_589_nm": 0.194, "abbe_number": 19, "onset_of_direct_absorption_at_1_per_μm_eV": 3.24, "onset_above_band_gap_eV": 0.02, "onset_of_direct_absorption_at_10_per_μm_eV": 3.75, "direct_absorption_at_589_nm_per_μm": 0, "efficiency_of_an_ideal_solar_cell_0.5_μm_thick_by_direct_absorption_percent": 2.5}, "structure": {"cell": {"a": 4.018, "c": 11.644}, "sites": [["Sr", "1a", 0, 0, 0], ["Sr", "1b", "1/3", "2/3", 0.4921], ["Zn", "1c", "2/3", "1/3", 0.7158], ["Co", "1c", "2/3", "1/3", 0.2189], ["O", "1c", "2/3", "1/3", 0.0601], ["O", "1c", "2/3", "1/3", 0.5542], ["Se", "1a", 0, 0, 0.2899], ["Se", "1b", "1/3", "2/3", 0.7971]], "relaxed_in": "r²SCAN", "starting_structure": "a calculated one from the Open Quantum Materials Database"}, "ground_state": {"method": "r²SCAN", "program": "dft", "energy_above_hull_meV_per_atom": 15, "magnetic_order": "antiferromagnetic"}, "notes_on_the_results": {"notes": ["Every transition is moved up by 1.82 eV, which makes the least direct gap 3.22 eV, as in HSE06. That is also its band gap.", "The transition across r²SCAN's least direct gap is forbidden or nearly so: its Kane energy 2|p|²/m is under 0.01 eV. The first transition at that point whose mean Kane energy is 1 eV or more lies 1.54 eV higher.", "Some polarisation reaches 1 per μm at 3.22 eV, and at 3.60 eV all of them do, a spread of 0.38 eV. By axis, it is first reached at 3.23 eV across c and 3.59 eV along c.", "Up to 10 eV, the mean ε₂, smoothed, has peaks of 2.4 at 5.2 eV, 5.9 at 6.7 eV, 6.3 at 7.7 eV and 6.8 at 9.0 eV.", "The shift exceeds the gap that it corrects, so the strength of the absorption near the edge is uncertain. Where that absorption is strong, the index is uncertain too, even at long wavelengths. In a magnet one shift for all transitions is crude, and those within an ion's own shell, which colour many such crystals, are missing. Its magnetic order, with its orbitals, has less symmetry than the given structure, and so adds to any difference between polarisations. Domains, or warmth, would average that part out.", "The order of its spins splits polarisations that the given structure makes alike, so the spread of the onsets is unsure, and the birefringence may owe something to that order.", "The remaining notes are on the crystal's structure and ground state.", "A non-collinear magnetic order, of which none was calculated, is likely to be lower.", "In its magnetic order, a distortion shifts atoms by up to 0.01 Å, which is averaged out in the structure that is given.", "Without a U, the gap in r²SCAN of a compound with moments on an open d shell can be several times too narrow."]}, "run_times": {"this_property": ["HSE06 single point with band energies (32 atoms, 15 k-points, bands at 7 k-points, spin-polarised): 3.5 min on 32 vCPUs (AMD EPYC).", "r²SCAN single point with independent-particle optics, 2 runs (32 atoms, 72 k-points, spin-polarised): 2.5 min (1 k-point for the optics, 105 empty bands) and 64 min (184 empty bands) on 16 vCPUs (AMD EPYC).", "Together these used 20 vCPU-hours."]}}